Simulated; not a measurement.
{"material": "amorphous SiO₂/largely crystalline HfO₂ with an oxide layer of 50% P and 50% U", "family": "dipole layers between amorphous silica and largely crystalline hafnia", "design": {"dopant": "U", "codopant": "P", "share": 50}, "added_cations_1e14_per_cm2": {"P": 3.63, "U": 3.63}, "method": "Learned potentials made this structure. NEP89 quenched the two films, and PET-MAD relaxed them, and then, with every mass set to 25 u, melted the middle of the stack at 5000 K, held it at 3200 K for 4.5 ps, cooled it to 1400 K in 9 ps and then to 100 K, and relaxed it. r²SCAN at 500 eV (PAW, Γ point, dipole correction) then relaxed it for up to 12 steps, towards 0.12 eV/Å. Atoms tagged 0 stayed where the potentials put them, and those tagged 2 moved as one body. The undoped stacks' and crystalline oxides' values were calculated beforehand in the DFT code, with the same PAW files. A threshold shift is the vacuum step of a blank, which is the same stack with a layer of HfO₂, less this stack's. In trials with P alone, no chain of bonds joined the silica to the hafnia in 3 of 16 cells. The shift of such a cell is that of two separate faces with the oxide between them, and not of a bonded gate stack.", "check_against_measurements": "This method missed its check: for six elements, differences between mean shifts were 0.32 V off, where 0.25 was allowed and predicting no change gives 0.44. That supports a large change's direction, and not its size. The other quantities are unchecked. No measured shift was compared for P. No measured shift was compared for U.", "limits": "There is no silicon channel, gate metal or fixed charge, and the layer was put at the interface by hand. The potentials have no explicit long-range electrostatics. PET-MAD's energies favour large dipoles more than r²SCAN's do, so it probably exaggerates differences between layers. The slab's free faces can set its gap. The melt's height is fixed by an assumed volume for each oxide, which the added thickness mostly repeats.", "note": "This is one small glass. Its step scatters from glass to glass by 0.6 to 1.2 V, depending on the layer, so only the mean of many is a prediction. A state's shares are as the DFT code divides it among the atoms, and another division would give other shares.", "zero_of_the_shifts": "The blank only adds HfO₂ to HfO₂, which should shift nothing, yet its vacuum step lies 0.26 ± 0.05 V from that of the stack with no layer, for an unknown cause. So the zero of these shifts is unsure by about that much, and those from the blank were mostly more negative than the measured ones.", "threshold_shift_of_all_cells_V": {"mean": -0.467, "standard_error": 0.073, "cells": 119, "mean_from_the_stack_with_no_layer": -0.19}, "r2SCAN": {"vacuum_step_hafnia_less_silica_eV": -1.668, "slab_gap_eV": 1.753, "highest_filled_state_shares": {"Si": 0.01, "O": 0.75, "Hf": 0.0, "U": 0.24, "P": 0.01}, "lowest_empty_state_shares": {"Si": 0.0, "O": 0.07, "Hf": 0.0, "U": 0.93, "P": 0.0}, "threshold_shift_V": -0.424, "largest_force_left_eV_per_angstrom": 0.086, "dopants": {"P": {"effective_coordination_number": 3.94, "oxygen_bond_angstrom": 1.541, "share_of_its_oxygens_on_Si": 0.07, "share_of_its_oxygens_on_Hf": 0.4}, "U": {"effective_coordination_number": 3.74, "oxygen_bond_angstrom": 1.957, "share_of_its_oxygens_on_Si": 0.33, "share_of_its_oxygens_on_Hf": 0.07}}, "Si_O_Si_bridges": 44, "oxygens_on_one_Si": 8, "O_O_bonds": 0}, "structure_from_the_learned_potentials": {"cell_angstrom": [10.5, 10.5, 31.0], "elements": "Si O Si Si Si O O O O Si O O Si O O O O O Si O O Si O O Si Si O Si O Si O O O O Si O O Si O Si O O O Si Si O Si Si Si O Si O O O Si O O O O O O O O Si O O O O O Si O O O Hf Hf Hf Hf Hf Hf O Hf O Hf O O O O O Hf Hf O O O O Hf O O O Hf O O O O O Hf O O O O Hf Hf Hf Hf O O O O O O O O Hf O Hf O O O Hf O O O O Hf O O O O Hf O Hf O O Hf O O U O O P O O O P O O O O O O O U O P P O O O O O O U U O O", "tags": "111101100011101111100011001001100010010001111001001111000110010000110111121221211111212122211222211112121211212212112211112112211122112222221222111111111111111111111111111111", "positions_angstrom": [[0.483, 6.832, 11.474], [0.655, 2.959, 16.944], [6.847, 8.168, 12.13], [2.637, 7.858, 9.62], [8.864, 7.868, 6.624], [0.025, 2.505, 12.095], [8.041, 7.784, 13.133], [5.533, 2.681, 6.962], [7.373, 4.471, 6.322], [2.384, 2.802, 9.177], [0.113, 3.613, 19.253], [9.068, 3.786, 10.556], [5.559, 5.321, 11.99], [10.433, 10.126, 8.852], [3.318, 9.338, 9.68], [8.931, 1.22, 10.117], [9.861, 7.274, 10.347], [3.081, 1.546, 9.904], [8.364, 7.399, 9.703], [9.747, 3.645, 5.673], [7.304, 3.575, 8.766], [9.928, 2.061, 6.053], [5.838, 6.906, 12.104], [0.102, 7.454, 12.907], [4.35, 5.27, 9.082], [6.373, 3.944, 7.472], [1.92, 7.412, 10.996], [0.784, 9.171, 7.84], [3.167, 4.187, 8.962], [9.458, 8.079, 13.855], [9.646, 9.675, 14.072], [6.188, 0.344, 5.943], [8.029, 0.079, 7.788], [1.421, 7.861, 8.526], [1.02, 3.665, 11.526], [2.064, 2.247, 7.714], [4.922, 0.519, 8.296], [6.9, 2.983, 13.039], [10.311, 8.581, 6.703], [8.949, 4.845, 6.454], [3.718, 6.763, 9.161], [9.438, 7.389, 15.33], [7.154, 3.414, 14.59], [8.468, 4.539, 9.298], [4.075, 0.283, 9.684], [1.906, 10.106, 7.157], [2.13, 1.106, 6.581], [9.147, 2.336, 11.267], [5.07, 1.144, 6.795], [5.334, 5.141, 7.813], [5.24, 0.368, 12.601], [6.122, 9.501, 12.657], [4.979, 0.375, 10.999], [7.77, 5.899, 9.798], [7.746, 10.481, 6.182], [3.649, 1.097, 5.997], [9.071, 6.394, 5.949], [5.052, 4.981, 10.497], [6.863, 4.354, 12.189], [9.815, 1.931, 7.682], [0.899, 1.515, 5.582], [5.563, 2.025, 12.874], [9.45, 4.824, 8.011], [9.256, 0.728, 8.621], [8.181, 7.773, 8.109], [7.981, 8.925, 5.743], [1.899, 8.597, 16.27], [8.059, 2.051, 12.416], [8.751, 1.072, 5.465], [8.502, 7.794, 16.599], [7.455, 8.38, 10.614], [1.074, 3.258, 9.954], [3.853, 10.233, 17.122], [7.078, 9.075, 25.105], [5.514, 7.312, 20.003], [8.828, 6.491, 24.006], [5.326, 1.239, 24.004], [3.57, 4.832, 21.37], [5.326, 6.488, 24.008], [4.633, 7.705, 15.566], [7.129, 4.816, 21.415], [0.026, 1.103, 20.237], [8.694, 2.072, 20.258], [9.177, 1.951, 18.218], [1.825, 10.37, 25.475], [3.528, 6.365, 19.976], [0.081, 5.082, 23.527], [1.817, 6.268, 21.904], [0.077, 9.078, 25.106], [1.826, 6.489, 24.011], [0.073, 10.332, 23.522], [3.525, 3.201, 19.974], [0.179, 6.247, 19.923], [3.575, 10.327, 23.52], [0.077, 3.826, 25.108], [7.078, 2.352, 23.716], [1.824, 2.676, 25.532], [5.366, 6.188, 21.82], [8.861, 7.492, 19.989], [1.67, 3.778, 21.5], [8.828, 6.231, 21.832], [8.828, 7.927, 25.533], [0.112, 8.726, 19.854], [5.326, 10.368, 25.477], [7.031, 9.982, 21.377], [0.078, 7.608, 23.716], [7.17, 3.414, 19.924], [7.01, 7.26, 16.15], [8.825, 10.368, 25.481], [3.626, 10.119, 21.437], [8.828, 1.24, 24.006], [3.577, 9.075, 25.104], [0.029, 10.011, 21.424], [1.826, 7.929, 25.535], [7.101, 8.624, 19.828], [8.908, 4.237, 17.297], [7.079, 10.325, 23.52], [3.576, 7.602, 23.719], [5.258, 0.955, 21.864], [7.122, 6.104, 19.883], [5.426, 3.096, 18.132], [5.439, 2.332, 20.093], [0.076, 2.36, 23.713], [1.706, 2.28, 20.109], [8.815, 8.929, 21.592], [7.078, 7.602, 23.717], [8.824, 5.118, 25.478], [1.759, 7.518, 20.241], [8.714, 0.892, 21.93], [2.094, 1.063, 21.714], [5.327, 2.676, 25.53], [3.573, 5.075, 23.524], [0.038, 4.958, 21.431], [5.335, 3.723, 21.598], [7.074, 5.076, 23.522], [3.576, 2.353, 23.717], [5.325, 5.117, 25.48], [3.575, 3.824, 25.108], [8.828, 2.676, 25.534], [1.824, 1.241, 24.002], [7.057, 0.903, 19.965], [5.327, 7.927, 25.531], [7.077, 3.824, 25.106], [1.826, 5.119, 25.487], [2.998, 9.123, 19.323], [3.451, 3.229, 14.044], [5.168, 8.848, 21.385], [4.336, 0.53, 19.54], [0.608, 1.873, 15.75], [4.577, 4.817, 13.166], [4.654, 2.823, 15.539], [1.898, 8.952, 21.685], [5.533, 6.976, 16.526], [7.202, 1.74, 16.667], [8.986, 3.662, 21.556], [2.706, 8.535, 13.504], [0.083, 0.548, 16.358], [2.445, 3.347, 12.223], [8.942, 7.256, 18.015], [2.145, 0.927, 18.562], [8.623, 0.502, 15.392], [2.279, 4.403, 14.808], [3.304, 10.435, 18.502], [9.879, 3.265, 17.887], [8.351, 9.411, 16.655], [0.616, 5.223, 11.662], [4.072, 0.262, 13.73], [9.96, 2.303, 14.841], [1.972, 1.652, 15.153], [7.061, 0.385, 14.491], [3.047, 9.35, 15.08], [6.461, 3.497, 16.555], [5.258, 7.369, 17.977], [5.456, 5.426, 16.4]]}, "structure_after_r2SCAN": {"cell_angstrom": [10.5, 10.5, 31.0], "elements": "Si O Si Si Si O O O O Si O O Si O O O O O Si O O Si O O Si Si O Si O Si O O O O Si O O Si O Si O O O Si Si O Si Si Si O Si O O O Si O O O O O O O O Si O O O O O Si O O O Hf Hf Hf Hf Hf Hf O Hf O Hf O O O O O Hf Hf O O O O Hf O O O Hf O O O O O Hf O O O O Hf Hf Hf Hf O O O O O O O O Hf O Hf O O O Hf O O O O Hf O O O O Hf O Hf O O Hf O O U O O P O O O P O O O O O O O U O P P O O O O O O U U O O", "tags": "111101100011101111100011001001100010010001111001001111000110010000110111121221211111212122211222211112121211212212112211112112211122112222221222111111111111111111111111111111", "positions_angstrom": [[0.5, 6.83, 11.451], [0.836, 2.836, 16.885], [6.841, 8.127, 12.148], [2.644, 7.866, 9.611], [8.864, 7.868, 6.624], [0.05, 2.514, 12.093], [8.003, 7.703, 13.18], [5.533, 2.681, 6.962], [7.373, 4.471, 6.322], [2.384, 2.802, 9.177], [0.459, 3.769, 19.112], [9.085, 3.801, 10.553], [5.547, 5.301, 11.996], [10.433, 10.126, 8.852], [3.326, 9.344, 9.689], [8.941, 1.225, 10.12], [9.876, 7.215, 10.312], [3.083, 1.544, 9.91], [8.368, 7.376, 9.696], [9.747, 3.645, 5.673], [7.304, 3.575, 8.766], [9.928, 2.061, 6.053], [5.789, 6.895, 12.131], [0.084, 7.502, 12.85], [4.35, 5.27, 9.082], [6.373, 3.944, 7.472], [1.934, 7.438, 10.999], [0.784, 9.171, 7.84], [3.167, 4.187, 8.962], [9.446, 8.096, 13.809], [9.497, 9.726, 13.934], [6.188, 0.344, 5.943], [8.029, 0.079, 7.788], [1.421, 7.861, 8.526], [1.064, 3.663, 11.543], [2.064, 2.247, 7.714], [4.922, 0.519, 8.296], [6.957, 3.032, 13.001], [10.311, 8.581, 6.703], [8.949, 4.845, 6.454], [3.718, 6.763, 9.161], [9.586, 7.477, 15.304], [7.27, 3.442, 14.548], [8.469, 4.538, 9.291], [4.084, 0.289, 9.679], [1.906, 10.106, 7.157], [2.13, 1.106, 6.581], [9.185, 2.349, 11.25], [5.07, 1.144, 6.795], [5.334, 5.141, 7.813], [5.304, 0.386, 12.565], [6.141, 9.49, 12.656], [5.03, 0.385, 10.972], [7.751, 5.889, 9.789], [7.746, 10.481, 6.182], [3.649, 1.097, 5.997], [9.071, 6.394, 5.949], [5.036, 4.973, 10.507], [6.904, 4.401, 12.163], [9.815, 1.931, 7.682], [0.899, 1.515, 5.582], [5.624, 2.068, 12.812], [9.45, 4.824, 8.011], [9.256, 0.728, 8.621], [8.181, 7.773, 8.109], [7.981, 8.925, 5.743], [2.246, 8.767, 16.57], [8.1, 2.064, 12.41], [8.751, 1.072, 5.465], [8.65, 7.846, 16.582], [7.479, 8.342, 10.65], [1.086, 3.267, 9.968], [4.244, 10.434, 17.2], [7.379, 9.29, 25.151], [5.809, 7.522, 20.066], [9.129, 6.706, 24.052], [5.627, 1.454, 24.05], [3.848, 5.036, 21.412], [5.627, 6.703, 24.053], [4.986, 7.828, 15.621], [7.422, 5.044, 21.455], [0.313, 1.346, 20.26], [8.964, 2.292, 20.289], [9.337, 2.136, 18.265], [2.126, 10.585, 25.521], [3.823, 6.569, 20.043], [0.382, 5.297, 23.573], [2.104, 6.481, 21.947], [0.378, 9.292, 25.152], [2.127, 6.704, 24.057], [0.374, 10.546, 23.568], [3.829, 3.422, 20.005], [0.468, 6.464, 19.954], [3.876, 10.542, 23.566], [0.378, 4.04, 25.154], [7.379, 2.567, 23.762], [2.125, 2.891, 25.577], [5.678, 6.41, 21.86], [9.165, 7.74, 20.015], [1.935, 3.993, 21.476], [9.121, 6.464, 21.881], [9.129, 8.141, 25.579], [0.427, 8.961, 19.896], [5.627, 10.582, 25.522], [7.327, 10.194, 21.427], [0.379, 7.823, 23.762], [7.413, 3.628, 19.978], [7.279, 6.958, 16.302], [9.126, 10.583, 25.526], [3.912, 10.328, 21.501], [9.129, 1.455, 24.052], [3.878, 9.29, 25.15], [0.344, 10.253, 21.457], [2.128, 8.144, 25.58], [7.381, 8.841, 19.876], [9.233, 4.354, 17.174], [7.38, 10.54, 23.566], [3.877, 7.816, 23.764], [5.55, 1.184, 21.918], [7.428, 6.324, 19.922], [5.701, 3.138, 18.122], [5.715, 2.534, 20.195], [0.377, 2.574, 23.759], [1.988, 2.503, 20.088], [9.124, 9.161, 21.611], [7.379, 7.817, 23.763], [9.125, 5.332, 25.524], [2.056, 7.73, 20.274], [9.022, 1.116, 21.97], [2.375, 1.272, 21.725], [5.628, 2.89, 25.576], [3.874, 5.29, 23.57], [0.329, 5.209, 21.493], [5.614, 3.951, 21.673], [7.375, 5.291, 23.568], [3.877, 2.567, 23.763], [5.626, 5.332, 25.526], [3.876, 4.039, 25.154], [9.129, 2.891, 25.579], [2.125, 1.456, 24.048], [7.335, 1.112, 20.026], [5.628, 8.142, 25.577], [7.378, 4.038, 25.152], [2.128, 5.334, 25.533], [3.331, 9.304, 19.36], [3.557, 3.018, 13.985], [5.46, 9.072, 21.442], [4.628, 0.738, 19.612], [0.708, 1.702, 15.773], [4.613, 4.694, 13.174], [4.829, 2.869, 15.529], [2.202, 9.154, 21.727], [5.747, 6.98, 16.609], [7.392, 1.851, 16.626], [9.299, 3.9, 21.538], [2.644, 8.617, 13.877], [0.021, 0.458, 16.382], [2.484, 3.277, 12.228], [9.229, 7.582, 18.025], [2.453, 1.088, 18.579], [8.593, 0.565, 15.272], [2.375, 4.083, 14.832], [3.631, 10.624, 18.566], [10.131, 3.362, 17.83], [8.197, 9.41, 16.419], [0.681, 5.227, 11.696], [4.108, 0.387, 13.666], [10.156, 2.185, 14.775], [2.093, 1.373, 15.247], [6.973, 0.494, 14.454], [3.331, 9.474, 15.3], [6.589, 3.598, 16.513], [5.522, 7.459, 18.038], [5.434, 5.46, 16.49]]}, "run_times": ["melt and quench of 2 cells with the learned potential PET-MAD, 64 runs (174 atoms): 2,369 to 5,615 s each on 4 vCPUs (AMD EPYC, Intel Xeon).", "r²SCAN relaxation, 128 runs (174 atoms): 483 to 8,116 s each on 16 vCPUs (AMD EPYC, Intel Xeon).", "HSE06 single point, 4 runs (174 atoms): 619 to 844 s each on 16 vCPUs (AMD EPYC)."]}